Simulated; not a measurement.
{"formula": "Fe5Ni6Pd", "space_group": "Cmmm", "property": "relaxed structure and formation energy", "method": {"name": "r²SCAN", "program": "dft", "known_error": "On magnetic metals in our tests, it missed measured formation enthalpies by 0.08 eV per atom and volumes by 2% on average. Its competing phases and elements may have used any of our builds. Put on one zero, their energies agreed within 0.13 meV per atom in nine of ten, but about one magnetic run in fifty ended in another state."}, "notes": ["A learned potential took the relaxation's first steps, and DFT finished it. No distortion of lower symmetry was looked for, except any that an order of spins or orbitals brings, so the crystal may be unstable against one.", "The hull is built from a list of measured and predicted phases of these elements, in the same method. Most of those were relaxed by a learned potential and then loosely by DFT, which in a few left the potential's cell as it was.", "In our tests the cohesive energies of 22 transition metals missed by 0.4 eV per atom on average, and a compound carries its elements' errors in proportion.", "The states at the Fermi level are averaged over about 0.1 eV.", "A label such as Fe1 counts that element's sites, in the structure's order.", "The formation energy is relative to ferromagnetic bcc Fe, ferromagnetic fcc Ni and fcc Pd (ferromagnetic in r²SCAN, unlike the real metal; the moments lower that metal by about 10 meV per Pd atom).", "Our list of phases has no other structure of this formula, so none was compared.", "r²SCAN puts the magnetic metals Cr, Fe and Co too low in energy beside many of their compounds, so one that has been made can seem unstable, most of all where that element is among its competing phases. In our tests, the formation energies of CoSb, Co₂P, Zr₂Co, HfCo₂, FeGe, FeSi and Cr₃Si lay about 0.1 to 0.2 eV per atom above measured ones, but those of Pt's alloys with Cr or Fe (CrPt₃, FePt, FePt₃ and Fe₃Pt) lay about as far below.", "r²SCAN can give a metal moments that are too large, or that the real one lacks, and can choose the wrong order."], "structure": {"cell": {"a": 3.578, "b": 10.85, "c": 7.116}, "sites": [["Fe", "2a", 0, 0, 0], ["Fe", "4i", 0, 0.331, 0], ["Fe", "4j", 0, 0.3325, 0.5], ["Ni", "4l", 0, 0.5, 0.2401], ["Ni", "8n", 0, 0.1679, 0.2491], ["Pd", "2d", 0, 0, 0.5]], "relaxed_in": "r²SCAN", "before_relaxation": {"source": "a calculated one from the Alexandria database", "space_group": "Cmmm", "cell": {"a": 3.586, "b": 10.832, "c": 7.217}, "sites": [["Fe", "2a", 0, 0, 0], ["Fe", "4i", 0, 0.3318, 0], ["Fe", "4j", 0, 0.3302, 0.5], ["Ni", "4l", 0, 0.5, 0.2394], ["Ni", "8n", 0, 0.1682, 0.2461], ["Pd", "2d", 0, 0, 0.5]]}}, "values": {"formation_energy_eV_per_atom": -0.085, "energy_above_hull_meV_per_atom": 33, "cohesive_energy_eV_per_atom": 4.7, "band_gap_eV": 0.0, "states_at_fermi_level_per_eV_per_atom": 0.7, "unenhanced_sommerfeld_coefficient_mJ_per_K2_per_mol_of_atoms": 1.65, "density_g_per_cm3": 8.87, "volume_Å3_per_atom": 11.51, "magnetic_order": "ferromagnetic", "kind_of_order_is_decided_in_this_method": true, "net_moment_μB_per_formula_unit": 19.34, "dimensions_of_bonding": 3, "is_polar": false, "nearest_neighbours_Å": {"Fe–Ni": 2.47, "Fe–Pd": 2.55}, "neighbours": {"Fe1": "8 Ni (4 at 2.47 and 4 at 2.54 Å) and 4 Fe at 2.56 Å [cuboctahedron]", "Fe2": "8 Ni (2 at 2.50, 2 at 2.51 and 4 at 2.52 Å) and 4 Fe (2 at 2.51 and 2 at 2.56 Å) [cuboctahedron]", "Fe3": "8 Ni (6 at 2.53 and 2 at 2.59 Å), 2 Fe at 2.53 Å and 2 Pd at 2.55 Å [cuboctahedron]", "Ni1": "6 Fe (2 at 2.47, 2 at 2.51 and 2 at 2.59 Å), 4 Ni at 2.55 Å and 2 Pd at 2.57 Å [cuboctahedron]", "Ni2": "7 Fe at 2.50 to 2.54 Å, 4 Ni (2 at 2.52 and 2 at 2.55 Å) and 1 Pd at 2.55 Å [cuboctahedron]", "Pd": "4 Fe at 2.55 Å and 8 Ni (4 at 2.55 and 4 at 2.57 Å) [cuboctahedron]"}, "shortest_distances_of_other_pairs_Å": {"Pd–Pd": 3.58}, "lowest_mixture_of_other_formulas": [{"formula": "FeNi", "space_group": "P4/mmm", "share_of_atoms": 0.625, "formation_energy_eV_per_atom": -0.105, "structure_is_from": "the Materials Project"}, {"formula": "FeNi3", "space_group": "Pm-3m", "share_of_atoms": 0.25, "formation_energy_eV_per_atom": -0.13, "structure_is_from": "the Materials Project"}, {"formula": "FePd2", "space_group": "I4/mmm", "share_of_atoms": 0.125, "formation_energy_eV_per_atom": -0.161, "structure_is_from": "Alexandria"}], "energy_above_that_mixture_meV_per_atom": 33}, "run_times": {"relaxation_and_ground_state": ["The learned potential PET-OMat, first guess at the structure, which DFT may not use (12 atoms): 8 s on 4 vCPUs (AMD EPYC).", "r²SCAN single point, 12 runs (12 atoms): from 18 s (240 k-points, light settings) to 75 s (300 k-points, spin-polarised, light settings) on 4 vCPUs (Intel Xeon), summing to 9.8 min.", "r²SCAN single point, 24 runs (spin-polarised): from 18 s (12 atoms, 320 k-points, light settings) to 93 s (24 atoms, 384 k-points) on 16 vCPUs (Intel Xeon), summing to 19 min.", "r²SCAN relaxation, 3 runs (spin-polarised): from 29 s (12 atoms, 288 k-points, 6 steps) to 1.9 min (24 atoms, 225 k-points, 5 steps) on 16 vCPUs (Intel Xeon), summing to 3.1 min.", "r²SCAN single point with band energies (12 atoms, 750 k-points, bands at 275 k-points, spin-polarised): 2.0 min on 16 vCPUs (Intel Xeon).", "Together these used 7.2 vCPU-hours."]}}